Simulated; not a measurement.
{"formula": "Y2O3", "space_group": "C2/m", "property": "surface energy and band edges", "of": {"face": "(2 0 -1)", "termination": "O, with O at 0.13 Å and 2 Y at 0.90 Å beneath it as cut"}, "method": {"name": "r²SCAN on a slab, with HSE06 for the band edges that are marked so", "program": "dft", "known_error": "In our tests on ten faces, ionisation energies were on average 0.4 eV off in HSE06 and 0.8 in r²SCAN, and up to 1.1 and 1.7 too low (MgO), and seven faces' affinities 0.3 and 0.4 eV off on average, and up to 0.9 and 1.2; the surface energy is untested."}, "notes": ["The cut breaks 11.4 Y–O (2.23 to 2.26 Å) bonds per nm², for the two new faces together.", "The slab is bare and stoichiometric. A learned potential (PET-OMat) chose its cut and starting positions, from which r²SCAN relaxed it, with its middle held. A reconstruction may have been missed.", "The remaining notes are on the crystal's structure and ground state.", "A real form can lie above another if it is made at high pressure or temperature. DFT can also misrank two forms, as r²SCAN puts rutile above anatase, and hcp Co above bcc.", "The gap in r²SCAN is typically 20 to 30% too narrow, by our tests."], "caution": "The crystal's structure or ground state is in some doubt; see the notes after the results.", "structure": {"cell": {"a": 13.947, "b": 3.489, "c": 8.613, "beta": 100.2}, "sites": [["Y", "4i", 0.1353, 0, 0.4875], ["Y", "4i", 0.1906, 0, 0.137], ["Y", "4i", 0.4671, 0, 0.1866], ["O", "2a", 0, 0, 0], ["O", "4i", 0.0291, 0, 0.6569], ["O", "4i", 0.2934, 0, 0.3767], ["O", "4i", 0.3254, 0, 0.0302], ["O", "4i", 0.3724, 0, 0.7177]], "relaxed_in": "r²SCAN", "starting_structure": "a calculated one from the Materials Project", "slab": {"atoms": 45, "thickness_A": 17.6, "surface_cell": {"a": 3.49, "b": 10.23, "gamma": 80.2}}}, "values": {"surface_energy_J_per_m2": 0.91, "ionisation_energy_eV": 6.52, "electron_affinity_eV": 1.94, "ionisation_energy_hse06_eV": 7.23, "electron_affinity_hse06_eV": 1.62, "gap_at_face_eV": 4.59, "tensile_surface_stress_averaged_over_directions_N_per_m": 2.8, "outer_atoms_move_out_from_slab_middle_A": {"O": -0.09}}, "measured": ["Measured on Y2O3 (Ia-3): electron affinity 1.84 eV.", "Measured on Y2O3 (monoclinic, C2/m): mean surface energy 2.78 J/m² (surface enthalpy)."], "ground_state": {"method": "r²SCAN", "program": "dft", "energy_above_hull_meV_per_atom": 34, "magnetic_order": "none"}, "notes_on_the_results": {"notes": ["The remaining notes are on the crystal's structure and ground state.", "The crystal lies 34 meV per atom above another structure of this formula, a measured one (COD 1513300) in space group Ia-3."]}, "run_times": {"this_property": ["The learned potential PET-OMat, first guess at the structure, which DFT may not use (15 atoms): 14 s on 4 vCPUs (Intel Xeon).", "The learned potential PET-OMat, screening and relaxations of candidate slabs, 3 runs (at most 128 atoms): from 47 s (1 face) to 9.7 min (16 faces) on 16 vCPUs (AMD EPYC), summing to 12 min.", "r²SCAN relaxation in a fixed cell, 8 runs (cell with vacuum): from 8 s (30 atoms, 10 k-points, 5 steps) to 85 s (135 atoms, 4 k-points, 5 steps) on 16 vCPUs (AMD EPYC), summing to 4.2 min.", "r²SCAN single point, 7 runs: from 9 s (15 atoms, 60 k-points) to 30 s (30 atoms, 18 k-points, cell with vacuum) on 4 vCPUs (AMD EPYC), summing to 2.0 min.", "r²SCAN single point, 10 runs: from 6 s (30 atoms, 36 k-points) to 50 s (135 atoms, 6 k-points, cell with vacuum) on 16 vCPUs (AMD EPYC), summing to 3.5 min.", "r²SCAN single point with band energies, 4 runs (cell with vacuum): from 21 s (45 atoms, 12 k-points, bands at 25 k-points) to 1.9 min (135 atoms, 6 k-points, bands at 17 k-points) on 16 vCPUs (AMD EPYC), summing to 4.0 min.", "r²SCAN single point with band energies, 2 runs (15 atoms, 36 k-points, bands at 1 k-point): 6 to 7 s each on 4 vCPUs (AMD EPYC).", "HSE06 single point with band energies (15 atoms, 36 k-points, bands at 3 k-points): 24 s on 16 vCPUs (Intel Xeon).", "HSE06 single point, 4 runs (cell with vacuum): from 3.4 min (30 atoms, 8 k-points) to 50 min (60 atoms, 4 k-points) on 16 vCPUs (AMD EPYC), summing to 82 min.", "Together these used 29 vCPU-hours.", "These runs were for 4 cuts of its faces together."]}}